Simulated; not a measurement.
{"formula": "MnAs", "space_group": "P6_3/mmc", "property": "an error bar on a formation energy", "method": {"name": "BEEF-vdW's ensemble, starting from the crystal as relaxed in r²SCAN", "program": "VASP 6.6.1", "settings": {"compare": "elements"}, "run_in": "BEEF-vdW", "as_run": ["Energies in BEEF-vdW, by VASP. Each spread is one standard deviation over its ensemble of functionals, with the structures and densities held.", "The crystal was relaxed again in BEEF-vdW, from its ground state's magnetic order, and its volume fell by 1.8%."], "by_quantity": ["formation energy: BEEF-vdW, with its ensemble's spread"], "in_general": "The crystal, its elements and competing phases are relaxed in BEEF-vdW, a trained functional with an ensemble of variants (Wellendorff et al., 2012). Of our 124 nonmagnetic compounds, 65% had a measured enthalpy within one spread. BEEF-vdW's formation enthalpies were 0.18 eV per atom too shallow for insulators, 0.12 for carbides, nitrides and borides, and about right for intermetallics. The spread misses errors that all variants share, as in NiO. VASP gives the energies, their parts, forces and stresses, and ASE makes the ensemble's members from the parts. Our own scripts step the structures to their minima, take differences between phases, and work out the members' spread and shares.", "caveats": ["It is sometimes given in P6₃mc, a subgroup of this structure's P6₃/mmc."]}, "notes": ["Energies in BEEF-vdW, by VASP. Each spread is one standard deviation over its ensemble of functionals, with the structures and densities held.", "It wasn't set against any competing phase.", "All the ensemble's functionals are GGAs, so its spread leaves out what a U or exact exchange would do to d or f electrons with moments. Our 124 test compounds had no moments."], "values": {"formation_energy_in_BEEF-vdW_in_eV_per_atom": -0.243, "spread_of_the_formation_energy_over_BEEF-vdW's_ensemble_in_eV_per_atom": 0.172}, "structure": {"cell": {"a": 3.748, "c": 5.707}, "sites": [["Mn", "2a", 0, 0, 0], ["As", "2c", "1/3", "2/3", 0.25]], "relaxed_in": "r²SCAN", "starting_structure": "a measured one from the Crystallography Open Database"}, "notes_on_the_results": {"notes": ["The crystal was relaxed again in BEEF-vdW, from its ground state's magnetic order, and its volume fell by 1.8%.", "Formation energy: −0.243 eV per atom, with a spread of 0.172, from α-Mn (space group I-43m, taken as ferrimagnetic, unlike the real metal) and grey As (space group R-3m)."], "on_the_method": {"uncertainty_of_the_calculation": {"formation energy": "0.17 eV per atom"}}}, "run_times": {"this_calculation": ["VASP, BEEF-vdW single point (4 atoms, 100 k-points, spin-polarised, light settings): 25 s on 16 vCPUs (AMD EPYC).", "The learned potential PET-OMat, finite-difference Hessian to precondition DFT's relaxation, 2 runs (4 atoms): 9 to 13 s each on 4 vCPUs (Intel Xeon).", "VASP, BEEF-vdW relaxation, 2 runs (4 atoms, spin-polarised, 3 steps): 2.8 min (384 k-points) and 5.4 min (1,960 k-points) on 16 vCPUs.", "VASP, BEEF-vdW single point with its error ensemble, 2 runs: 17 s (2 atoms, 320 k-points) and 2.0 min (4 atoms, 1,960 k-points, spin-polarised) on 16 vCPUs (AMD EPYC).", "VASP, BEEF-vdW single point with its error ensemble (29 atoms, 6×6×6 k-mesh, spin-polarised): 30 min on 32 vCPUs (AMD EPYC).", "Together these used 19 vCPU-hours."]}}